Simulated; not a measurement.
{"material": "amorphous Si₇₂Ba₂₃B₅ oxide", "family": "silicate glasses and oxynitrides", "design": {"base": "Si", "second": "Ba", "second_percent": 23, "third": "B", "third_percent": 5, "fourth": null, "fourth_percent": 0, "nitrogen": 0}, "nominal_atomic_percent": {"B": 1.82, "Ba": 8.38, "O": 63.57, "Si": 26.23}, "method": "One cell of this glass, which learned potentials quenched from the melt and DFT then relaxed. One cell's values scatter about the glass's. Springs kept the hot anions from pairing. So fast a quench leaves more disorder than a real glass has, and the composition may really crystallise or unmix. VASP then calculated the cells in r²SCAN+rVV10 at one k-point, without spin. A cell counts as relaxed if no force is over 0.15 eV/Å. A learned potential proposes how the ions follow a strain or a field, and directions in which it slides are pinned. That can leave one cell's modulus a fifth too high. The moduli are Voigt's averages, an upper bound. Neighbours are counted within 1.32 times the cation's usual distance to its three nearest anions, and their means are over the cations. The mean bond length averages each kind of bond's median. The formation energy is from the elements' crystals and molecules, whose runs had their own cutoff and k-meshes, with no correction. The electrons' responses are plain r²SCAN's. The spectrum is of independent electrons on a finer mesh, with the empty bands raised by HSE06's shift. Tauc's line is fitted where α is 30,000 to 200,000 per cm, and no gap is given where it ends well below the cells' lowest transitions. The index is at 633 nm, from ε∞ in a finite field, with that spectrum's dispersion.", "check_against_measurements": {"summary": "Against measurements on dense films and bulk glasses of oxides and oxynitrides, this method's mean error, and its root-mean-square error in a change, were: density 1% low and 5% (45 cases); Young's modulus 18% low and 21% (29 cases); index 1% high and 3% (34 cases); dielectric constant κ 3% low and 37% (76 cases); Tauc gap 13% low and 23% (31 cases, and 1 with no value). Over amorphous materials of all sorts, they were 1% high and 2% for 50 bond lengths, and 1% high and 13% for 53 coordination numbers. No formation energy or thermal conductivity was compared.", "properties": {"density": {"bar": "met", "least_change_taken_as_resolved": "12%"}, "Young's modulus": {"bar": "missed, with an error in a change of 21% (23% among films), against a bar of 11% and 64% for predicting no change", "least_change_taken_as_resolved": "26%"}, "refractive index": {"bar": "missed, with an error in a change of 4.1% among films, against a bar of 3.5% and 19% for predicting no change", "least_change_taken_as_resolved": "7%"}, "dielectric constant κ": {"bar": "missed, with an error in a change of 37% (45% among films), against a bar of 15% and 90% for predicting no change", "least_change_taken_as_resolved": "45%"}, "Tauc gap": {"bar": "missed, with an error in a change of 23%, against a bar of 9% and 39% for predicting no change", "least_change_taken_as_resolved": "26%"}, "mean bond length": {"bar": "missed, with an error in a change of 2.7% among films, against a bar of 2% and 22% for predicting no change", "least_change_taken_as_resolved": "4%"}, "mean coordination number": {"bar": "missed, with an error in a change of 13% (15% among films), against a bar of 10% and 69% for predicting no change", "least_change_taken_as_resolved": "17%"}}}, "atoms_in_the_cell": {"B": 2, "Ba": 9, "O": 64, "Si": 26}, "density_g_per_cm3": 3.153, "youngs_modulus_gpa": 49.911, "mean_coordination": 4.703, "mean_bond_length_angstrom": 2.074, "formation_energy_ev_per_atom": -3.025, "bulk_modulus_gpa": 35.39, "shear_modulus_gpa": 19.729, "failures": [], "structure_from_the_learned_potential": {"cubic_cell_side_angstrom": 11.7, "positions_angstrom": {"B": [[10.776, 8.142, 10.462], [5.511, 3.181, 4.922]], "Ba": [[6.685, 7.085, 10.162], [7.205, 0.521, 7.729], [8.005, 0.718, 1.64], [2.124, 4.911, 3.508], [2.357, 6.411, 10.898], [5.568, 8.784, 4.453], [3.785, 6.038, 6.747], [9.585, 9.307, 5.115], [3.42, 2.529, 7.607]], "O": [[5.752, 1.793, 4.902], [5.09, 5.495, 11.206], [8.67, 3.482, 0.469], [4.563, 10.014, 9.294], [4.288, 11.229, 4.887], [0.504, 10.317, 8.624], [10.206, 3.028, 9.912], [4.984, 8.67, 6.91], [4.861, 3.757, 5.918], [6.645, 6.176, 5.152], [4.847, 0.956, 9.834], [2.94, 1.736, 0.588], [1.856, 4.088, 6.293], [1.71, 5.546, 8.494], [7.974, 7.771, 0.899], [2.537, 0.115, 9.257], [7.946, 4.48, 9.739], [1.972, 0.372, 4.228], [4.397, 7.42, 9.194], [5.329, 0.484, 0.626], [11.099, 4.832, 7.1], [0.192, 7.748, 10.151], [7.468, 2.875, 7.639], [9.582, 2.152, 3.613], [7.026, 5.608, 7.659], [8.816, 4.909, 5.868], [1.064, 10.896, 11.254], [4.587, 0.232, 7.468], [0.916, 2.907, 11.073], [3.377, 3.546, 10.394], [2.091, 11.016, 6.586], [9.05, 10.303, 1.148], [11.698, 0.92, 9.629], [4.274, 1.21, 2.852], [8.743, 0.233, 5.593], [5.461, 4.049, 8.998], [0.143, 8.44, 3.751], [0.506, 8.991, 6.27], [5.742, 2.87, 11.361], [6.398, 11.301, 3.436], [10.941, 4.312, 4.463], [8.454, 7.567, 6.531], [2.475, 9.42, 4.555], [11.086, 0.328, 4.555], [8.937, 5.714, 2.222], [2.571, 8.822, 7.982], [0.512, 11.647, 2.084], [10.778, 3.924, 1.892], [4.346, 6.161, 4.045], [0.502, 2.314, 3.274], [10.134, 2.5, 6.098], [6.448, 6.256, 2.533], [10.52, 8.094, 1.51], [9.602, 8.584, 10.808], [7.382, 0.847, 10.668], [5.971, 3.922, 3.82], [1.03, 6.627, 1.909], [9.921, 5.309, 11.363], [0.754, 3.079, 8.433], [1.222, 9.175, 1.454], [3.026, 11.029, 1.4], [1.842, 6.896, 5.206], [2.445, 4.352, 1.003], [8.143, 8.059, 3.493]], "Si": [[1.285, 8.316, 4.939], [7.822, 6.145, 6.292], [5.257, 0.544, 3.993], [4.128, 11.527, 8.92], [3.896, 0.709, 1.368], [9.576, 4.714, 1.166], [1.037, 11.402, 9.724], [9.795, 1.271, 5.064], [6.999, 4.142, 8.396], [5.799, 5.552, 3.876], [1.454, 10.713, 1.116], [0.956, 4.514, 7.553], [4.946, 4.059, 10.587], [2.409, 3.16, 11.699], [0.051, 2.53, 9.765], [9.163, 3.988, 10.657], [9.266, 8.814, 0.782], [4.203, 8.73, 8.298], [0.322, 7.994, 2.143], [0.587, 0.706, 3.516], [2.722, 10.94, 5.092], [10.83, 3.192, 3.31], [10.224, 4.146, 5.946], [5.913, 1.285, 11.0], [7.89, 6.978, 2.369], [1.412, 9.759, 7.401]]}}, "structure_relaxed_by_dft": {"cubic_cell_side_angstrom": 11.663, "positions_angstrom": {"B": [[10.736, 8.093, 10.372], [5.522, 3.168, 4.928]], "Ba": [[6.668, 7.082, 10.102], [7.21, 0.506, 7.74], [7.979, 0.783, 1.625], [2.084, 4.882, 3.515], [2.356, 6.383, 10.878], [5.54, 8.743, 4.413], [3.78, 6.026, 6.732], [9.538, 9.295, 5.077], [3.443, 2.507, 7.58]], "O": [[5.739, 1.776, 4.929], [5.087, 5.501, 11.181], [8.625, 3.534, 0.459], [4.536, 9.968, 9.315], [4.295, 11.181, 4.881], [0.468, 10.294, 8.615], [10.18, 3.056, 9.874], [4.959, 8.644, 6.906], [4.895, 3.773, 5.928], [6.629, 6.162, 5.094], [4.829, 0.981, 9.793], [2.917, 1.708, 0.597], [1.849, 4.033, 6.245], [1.745, 5.486, 8.464], [7.947, 7.732, 0.855], [2.518, 0.106, 9.273], [7.926, 4.514, 9.679], [1.998, 0.403, 4.237], [4.353, 7.376, 9.176], [5.329, 0.471, 0.606], [11.079, 4.817, 7.086], [0.199, 7.716, 10.078], [7.438, 2.869, 7.592], [9.548, 2.129, 3.615], [6.969, 5.606, 7.609], [8.793, 4.914, 5.853], [1.051, 10.792, 11.249], [4.565, 0.195, 7.455], [0.913, 2.934, 11.054], [3.374, 3.533, 10.377], [2.066, 10.997, 6.586], [8.883, 10.316, 0.974], [11.639, 0.912, 9.678], [4.293, 1.197, 2.846], [8.709, 0.217, 5.594], [5.445, 4.037, 8.98], [0.126, 8.416, 3.736], [0.481, 8.97, 6.255], [5.733, 2.874, 11.352], [6.418, 11.262, 3.433], [10.907, 4.289, 4.446], [8.396, 7.574, 6.504], [2.453, 9.406, 4.553], [11.061, 0.315, 4.565], [8.966, 5.748, 2.223], [2.541, 8.803, 7.976], [0.529, 11.51, 2.125], [10.741, 3.888, 1.869], [4.327, 6.127, 3.997], [0.497, 2.277, 3.233], [10.105, 2.49, 6.096], [6.445, 6.2, 2.483], [10.474, 8.221, 1.485], [9.559, 8.537, 10.706], [7.375, 0.886, 10.597], [5.972, 3.886, 3.8], [0.847, 6.514, 1.901], [9.921, 5.334, 11.312], [0.763, 3.034, 8.403], [1.309, 9.048, 1.467], [3.052, 10.96, 1.397], [1.83, 6.879, 5.197], [2.484, 4.333, 1.035], [8.08, 8.071, 3.448]], "Si": [[1.264, 8.298, 4.927], [7.781, 6.142, 6.254], [5.271, 0.533, 3.997], [4.105, 11.481, 8.918], [3.902, 0.693, 1.364], [9.577, 4.739, 1.156], [1.017, 11.352, 9.737], [9.764, 1.257, 5.069], [6.968, 4.14, 8.349], [5.782, 5.516, 3.83], [1.484, 10.603, 1.137], [0.97, 4.465, 7.522], [4.937, 4.061, 10.57], [2.41, 3.148, 0.021], [0.054, 2.526, 9.751], [9.135, 4.022, 10.608], [9.196, 8.823, 0.703], [4.17, 8.698, 8.294], [0.283, 7.95, 2.131], [0.601, 0.677, 3.519], [2.726, 10.917, 5.104], [10.794, 3.167, 3.29], [10.194, 4.136, 5.934], [5.902, 1.299, 10.954], [7.864, 6.969, 2.337], [1.378, 9.737, 7.393]]}}, "run_times": ["melt and quench on the learned potential PET-MAD-S 1.6 (with VASP's single points, to correct its pressure), 6 runs (99 to 101 atoms): 5,243 to 6,402 s each on 4 vCPUs (AMD EPYC).", "r²SCAN+rVV10 relaxation in VASP, 6 runs (99 to 101 atoms): 357 to 4,277 s each on 16 vCPUs (AMD EPYC).", "r²SCAN response to a field in VASP, 4 runs (99 to 101 atoms): 990 to 1,886 s each on 16 vCPUs (AMD EPYC, Intel Xeon).", "r²SCAN response to a field in VASP (again, by damped steps, as the Born charges had missed their sum rule), 2 runs (99 atoms): 1,629 to 2,878 s each on 16 vCPUs (AMD EPYC).", "r²SCAN+rVV10 force constants in VASP, 4 runs (99 to 101 atoms): 584 to 973 s each on 16 vCPUs (AMD EPYC).", "r²SCAN+rVV10 elastic constants in VASP, 6 runs (99 to 101 atoms): 903 to 1,471 s each on 16 vCPUs (AMD EPYC, Intel Xeon).", "HSE06 levels in VASP, 4 runs (99 to 101 atoms): 200 to 238 s each on 16 vCPUs (AMD EPYC, Intel Xeon).", "r²SCAN optical spectrum in VASP, 4 runs (99 to 101 atoms): 502 to 862 s each on 16 vCPUs (AMD EPYC)."]}